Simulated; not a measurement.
{"formula": "SrGa2O4", "space_group": "I-42d", "property": "band gap under pressure", "method": {"name": "r²SCAN, from cells of slightly less and more volume with the shape and atoms relaxed, at 0 K", "program": "dft", "known_error": "In our tests of r²SCAN on nine mostly stiff crystals without moments, the gap's dE/d ln V was on average 1.0 eV from the measured one and its dE/dP 7 meV per GPa, though a soft crystal's error per GPa can be many times that."}, "notes": ["The remaining notes are on the crystal's structure and ground state.", "The gap in r²SCAN is typically 20 to 30% too narrow, by our tests."], "caution": "The crystal's structure or ground state is in some doubt; see the notes after the results.", "structure": {"cell": {"a": 7.731, "c": 6.269}, "sites": [["Sr", "4a", 0, 0, 0], ["Ga", "8d", 0.4302, 0.25, 0.125], ["O", "16e", 0.0533, 0.7077, 0.8785]], "relaxed_in": "r²SCAN", "starting_structure": "a calculated one from the Alexandria database"}, "values": {"gap_slope_with_pressure_meV_per_GPa": 44.8, "gap_slope_with_log_volume_eV": -4.59, "least_direct_gap_slope_with_log_volume_eV": -4.11, "hydrostatic_bulk_modulus_GPa": 102}, "ground_state": {"method": "r²SCAN", "program": "dft", "energy_above_hull_meV_per_atom": 97, "band_gap_eV": 3.51, "magnetic_order": "none"}, "notes_on_the_results": {"notes": ["With 2% less and more volume (steps of 0.02 in ln V), and the shape and atoms relaxed, the pressure changes by +2.16 and −1.94 GPa, which is a bulk modulus of 102 GPa. Each 1% of volume changes a by 0.25% and c by 0.50%.", "The r²SCAN gap changes by +91 meV when squeezed and by −93 meV when stretched, so dE/d ln V is −4.59 eV and dE/dP is 44.8 meV per GPa.", "The least direct gap changes by +82 meV when squeezed and by −83 meV when stretched, so its dE/d ln V is −4.11 eV and its dE/dP is 40.1 meV per GPa.", "The remaining notes are on the crystal's structure and ground state.", "The crystal lies 97 meV per atom above another structure of this formula, one from the Materials Project in space group P2_1/c."]}, "run_times": {"this_property": ["r²SCAN relaxation in a fixed cell, 7 runs (14 atoms, 192 k-points): from 6 s (1 step) to 14 s (4 steps) on 16 vCPUs (AMD EPYC), summing to 65 s.", "r²SCAN single point with band energies, 3 runs (14 atoms, 45 k-points, bands at 25 k-points): 11 to 15 s each on 4 vCPUs (Intel Xeon), summing to 38 s.", "Together these used 20 vCPU-minutes."]}}